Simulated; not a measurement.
{"series": "Hf through openings in monolayer 1T-HfSe₂", "what_changes": "the opening", "about": "These values are gathered from the members' own records, and the series may have further members that aren't given here. A pair of members is compared in the methods that have both. The methods disagree on it if two put it in opposite orders, each by more than any stated margin, and it's otherwise too close to tell if one is within that margin. Signs are counted likewise. A percentage is null where the mean size is within the margin. Agreement between methods doesn't show that they're right.", "quantities": [{"quantity": "the barrier for one neutral atom to pass through, from where it lands on the upper face (0 where it falls into the opening; a low one can hide a deep trap, as it leaves out the energy to get away), in eV", "methods_and_checks": ["Plane-wave PAW DFT in our DFT code, on a neutral, free-standing sheet. r²SCAN+rVV10 (in TaS₂ and NbS₂, rev-vdW-DF2) relaxed the minima and paths, which the learned potential PET-MAD-S 1.6 proposed, and the other functionals are single points at its structures. The barriers are unchecked, as we found no measured one for a metal's passage through a known opening. Against related measurements, mostly on supported sheets or bulk crystals, r²SCAN+rVV10 missed two of our marks. Taking a top under the free atom's energy plus 0.3 eV as passable, it gave 4 of 5 reported outcomes (3 of them inferred with DFT's help), but not the only one that was blocked, Au at bilayer silica. For K on graphene it gave a binding 46% (0.46 eV) stronger, and a height just over 7% lower, than those on graphite, against marks of 25% and 7%. It met our marks on 6 bond lengths in graphene's holes (1.2% off on average; 4 are EXAFS fits of N-doped carbon powders) and on adatoms' sites and magnetism (5 of 6 right, but not Co's site). The search can miss a lower path or minimum. A second one, with other random starts and twice the effort, moved 5 of 58 random cases' barriers by over 0.1 eV: one down by 0.4 eV (53%), and four up by 8 to 14%. Another learned potential led DFT to a barrier over 0.1 eV lower in 2 of 27 (by 4 to 5%), and to such a deeper minimum in 1 of 28 (by 7% of its binding). Cells about twice as large moved 10 barriers by 0.05 eV on average (1.5% of their mean, but 45% of the smallest), and their binding energies by up to 7%, though the cases that depend most on the k-mesh weren't among them. In 4 cases VASP, on the same structures, differed by up to 0.02 eV in the barrier (at most 8%) and up to 0.13 eV in the binding energy (29% of that one)."]}, {"quantity": "the atom's binding energy in the deepest minimum that was found at the opening with the sheet's atoms in their places, from the free atom (positive where it binds), in eV", "methods_and_checks": ["Plane-wave PAW DFT in our DFT code, on a neutral, free-standing sheet. r²SCAN+rVV10 (in TaS₂ and NbS₂, rev-vdW-DF2) relaxed the minima and paths, which the learned potential PET-MAD-S 1.6 proposed, and the other functionals are single points at its structures. The barriers are unchecked, as we found no measured one for a metal's passage through a known opening. Against related measurements, mostly on supported sheets or bulk crystals, r²SCAN+rVV10 missed two of our marks. Taking a top under the free atom's energy plus 0.3 eV as passable, it gave 4 of 5 reported outcomes (3 of them inferred with DFT's help), but not the only one that was blocked, Au at bilayer silica. For K on graphene it gave a binding 46% (0.46 eV) stronger, and a height just over 7% lower, than those on graphite, against marks of 25% and 7%. It met our marks on 6 bond lengths in graphene's holes (1.2% off on average; 4 are EXAFS fits of N-doped carbon powders) and on adatoms' sites and magnetism (5 of 6 right, but not Co's site). The search can miss a lower path or minimum. A second one, with other random starts and twice the effort, moved 5 of 58 random cases' barriers by over 0.1 eV: one down by 0.4 eV (53%), and four up by 8 to 14%. Another learned potential led DFT to a barrier over 0.1 eV lower in 2 of 27 (by 4 to 5%), and to such a deeper minimum in 1 of 28 (by 7% of its binding). Cells about twice as large moved 10 barriers by 0.05 eV on average (1.5% of their mean, but 45% of the smallest), and their binding energies by up to 7%, though the cases that depend most on the k-mesh weren't among them. In 4 cases VASP, on the same structures, differed by up to 0.02 eV in the barrier (at most 8%) and up to 0.13 eV in the binding energy (29% of that one)."], "members": [{"member": "no defect", "note": "The finer k-mesh moved r²SCAN+rVV10's binding energy from 5.13 to 4.51 eV, so it probably depends on the cell's size too.", "r²SCAN+rVV10": 4.51, "HSE06+rVV10": 4.49, "rev-vdW-DF2": 4.68, "RPBE": 4.0}, {"member": "one Se vacancy in the upper face", "note": "In r²SCAN+rVV10 a minimum away from the opening lies 0.13 eV deeper.", "r²SCAN+rVV10": 4.89, "HSE06+rVV10": 5.01, "rev-vdW-DF2": 4.8, "RPBE": 4.15}, {"member": "two Se vacancies, one in each face and as close as they can be", "r²SCAN+rVV10": 5.21, "HSE06+rVV10": 5.28, "rev-vdW-DF2": 5.05, "RPBE": 4.43}], "agreement": {"margin": 0.1, "all methods": {"on_each_member's_sign": {"agree": 3, "disagree": 0}, "on_each_pair's_order": {"agree": 3, "disagree": 0}}, "HSE06+rVV10 against r²SCAN+rVV10": {"on_each_member's_sign": {"agree": 3, "disagree": 0}, "on_each_pair's_order": {"agree": 3, "disagree": 0}, "mean_difference": 0.0567, "mean_absolute_difference_as_percent_of_the_mean_size": 1.4, "mean_absolute_difference_in_changes_between_members_as_percent_of_their_mean_size": 20.0}, "rev-vdW-DF2 against r²SCAN+rVV10": {"on_each_member's_sign": {"agree": 3, "disagree": 0}, "on_each_pair's_order": {"agree": 3, "disagree": 0}, "mean_difference": -0.0267, "mean_absolute_difference_as_percent_of_the_mean_size": 2.9, "mean_absolute_difference_in_changes_between_members_as_percent_of_their_mean_size": 47.1}, "RPBE against r²SCAN+rVV10": {"on_each_member's_sign": {"agree": 3, "disagree": 0}, "on_each_pair's_order": {"agree": 3, "disagree": 0}, "mean_difference": -0.677, "mean_absolute_difference_as_percent_of_the_mean_size": 13.9, "mean_absolute_difference_in_changes_between_members_as_percent_of_their_mean_size": 38.6}}}]}